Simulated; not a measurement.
{"formula": "Ca3Ga3TaSi2O14", "space_group": "P321", "property": "the elastic constants, and the bulk, shear and Young's moduli", "method": {"name": "small strains, starting from the crystal as relaxed in rVV10", "program": "VASP 6.6.1", "run_in": "rVV10", "as_run": ["VASP strained the relaxed crystal, in rVV10."], "in_general": "The cell is strained slightly along each independent direction, its atoms are relaxed, and the elastic constants are read from the stresses, in the ground state's own method and magnetic order. The moduli are Hill's means for a dense polycrystal at 0 K. They say how a perfect crystal gives at first, and nothing of when it yields or breaks. Our DFT code, VASP or ABINIT gives the forces and stresses, and our own scripts fit the constants to them. Outside our DFT code they also relax the atoms, and they correct VASP's stress for its cutoff."}, "notes": ["VASP strained the relaxed crystal, in rVV10."], "structure": {"cell": {"a": 8.192, "c": 5.03}, "sites": [["Ca", "3e", 0.4235, 0, 0], ["Ga", "3f", 0.7435, 0, 0.5], ["Ta", "1a", 0, 0, 0], ["Si", "2d", "1/3", "2/3", 0.5524], ["O", "2d", "1/3", "2/3", 0.2316], ["O", "6g", 0.0841, 0.2265, 0.2354], ["O", "6g", 0.1541, 0.6759, 0.6947]], "relaxed_in": "rVV10", "starting_structure": "a measured one from the Crystallography Open Database"}, "values": {"bulk_modulus_in_GPa": 106, "shear_modulus_in_GPa": 34, "Young's_modulus_in_GPa": 93}, "notes_on_the_results": {"notes": ["Elastic constants in GPa (atoms relaxed under strains of about 1%, x along a and y in the plane of a and b): C₁₁ = 150, C₁₂ = 74.6, C₁₃ = 77.0, C₃₃ = 210, C₄₄ = 24.7, C₁₄ = −1.7.", "A polycrystal, by Hill's mean: bulk modulus 106 GPa, shear modulus 34.3 GPa, Young's modulus 93.0 GPa, Poisson's ratio 0.35."]}, "run_times": {"this_calculation": ["The learned potential PET-OMat, finite-difference Hessian to precondition DFT's relaxation, 5 runs (23 atoms): 11 to 12 s each on 4 vCPUs (AMD EPYC), summing to 57 s.", "VASP, rVV10 relaxation in a fixed cell for the elastic constants, 5 runs (23 atoms, 72 k-points): from 5.8 min to 24 min (both of those: 3 steps) on 32 vCPUs, summing to 69 min.", "Together these used 37 vCPU-hours."]}}